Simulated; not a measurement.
{"formula": "C10H8Cl2O4", "space_group": "P-1", "property": "band gap", "method": {"name": "HSE06, without phonons or spin–orbit coupling, but for the values that name the coupling", "program": "dft", "known_error": "In our tests on crystals of molecules or rare-gas atoms, HSE06's gap was 2 to 4.6 eV narrower than our G₀W₀'s and 3.8 narrower than one measured band gap, though 0.3 above one edge of absorption."}, "notes": ["HSE06's band edges were sought on its k-mesh, at points where the ground state's bands lie at or near their edges, and where its own levels pointed to a narrower gap. So a place that symmetry doesn't fix is usually taken from those bands, and is only rough.", "Coordinates of k are in the reciprocal axes of the conventional cell."], "values": {"band_gap_eV": 4.35, "gap_type": "indirect, but nearly direct", "valence_top_at": "near k = (0.31, 0.2, −0.67)", "conduction_bottom_at": "zone-boundary point k = (0.5, 0, −0.5)", "least_direct_gap_eV": 4.38, "least_direct_gap_at": "zone-boundary point k = (0.5, 0, −0.5)", "band_gap_with_spin_orbit_eV": 4.35}, "structure": {"cell": {"a": 6.907, "b": 7.594, "c": 10.458, "alpha": 97.47, "beta": 110.09, "gamma": 88.15}, "sites": [["C", "2i", 0.1765, 0.2165, 0.2426], ["C", "2i", 0.1788, 0.6917, 0.1278], ["C", "2i", 0.2086, 0.2945, 0.3876], ["C", "2i", 0.2072, 0.1758, 0.4777], ["C", "2i", 0.2414, 0.6166, 0.3487], ["C", "2i", 0.2398, 0.4763, 0.435], ["C", "2i", 0.2395, 0.2357, 0.6147], ["C", "2i", 0.2715, 0.5355, 0.5726], ["C", "2i", 0.2733, 0.4165, 0.6626], ["C", "2i", 0.3349, 0.151, 0.0767], ["H", "2i", 0.0794, 0.7998, 0.145], ["H", "2i", 0.1176, 0.626, 0.0232], ["H", "2i", 0.1879, 0.0349, 0.4429], ["H", "2i", 0.2465, 0.0273, 0.0388], ["H", "2i", 0.2592, 0.2533, 0.0133], ["H", "2i", 0.2969, 0.6759, 0.6087], ["H", "2i", 0.3338, 0.7437, 0.1498], ["H", "2i", 0.4922, 0.1351, 0.0777], ["O", "2i", 0.0121, 0.1601, 0.1618], ["O", "2i", 0.1851, 0.5574, 0.2148], ["O", "2i", 0.287, 0.7706, 0.3949], ["O", "2i", 0.3527, 0.2098, 0.217], ["Cl", "2i", 0.237, 0.084, 0.7226], ["Cl", "2i", 0.3187, 0.4941, 0.8328]], "relaxed_in": "r²SCAN+rVV10", "starting_structure": "a measured one from the Crystallography Open Database"}, "ground_state": {"method": "r²SCAN+rVV10", "program": "dft", "energy_above_hull_meV_per_atom": 263, "band_gap_eV": 3.51, "magnetic_order": "none"}, "notes_on_the_results": {"notes": ["At their nearest, the two edges' k-points lie 0.29 Å⁻¹ apart.", "Spin–orbit coupling doesn't change the gap in r²SCAN on this structure, and so is taken not to change HSE06's.", "The remaining notes are on the crystal's structure and ground state.", "Its volume ends 9% smaller than in the measured structure from which it began. The calculation leaves out thermal and zero-point expansion."]}, "run_times": {"this_property": ["HSE06 single point with band energies (48 atoms, 12 k-points, bands at 8 k-points): 59 s on 16 vCPUs (Intel Xeon).", "r²SCAN single point, 2 runs (48 atoms): 12 s (24 k-points) and 37 s (90 k-points) on 16 vCPUs (Intel Xeon).", "r²SCAN single point with band energies, 3 runs (48 atoms, 24 k-points): from 9 s (bands at 15 k-points) to 27 s (bands at 107 k-points) on 16 vCPUs (Intel Xeon), summing to 61 s.", "r²SCAN+SOC single point with band energies (48 atoms, 24 k-points, with a search for the band edges over many further k-points): 41 s on 16 vCPUs (Intel Xeon).", "Together these used 56 vCPU-minutes.", "Of these, the runs added for a study of the band edges with spin–orbit coupling (methods run: r²SCAN, r²SCAN+SOC) used 40 vCPU-minutes.", "A calculation may also rest on runs that weren't added for it."]}}